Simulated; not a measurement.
{"formula": "GdCuOTe", "space_group": "P4/nmm", "property": "refractive index and optical absorption", "method": {"name": "r²SCAN by independent particles, moved to HSE06's gap, without excitons, local fields, phonons or spin–orbit coupling", "program": "dft", "known_error": "We have no test on magnets, and in our tests on 54 other crystals with direct gaps over 1.2 eV, it missed the refractive index measured below the gap by 3% on average."}, "notes": ["In a magnet one shift for all transitions is crude, and those within an ion's own shell, which colour many such crystals, are missing. If p, d or f levels of Te form a band edge, spin–orbit coupling mixes them, which can brighten a weak or forbidden transition, though not one that parity forbids, and can shrink the spread between polarisations. r²SCAN misplaces the f levels of Gd, so the transitions from or to them are unreliable.", "Spin–orbit coupling, which is left out, narrows the band gap by an estimated 0.22 eV, and may move the onsets by as much.", "The onsets share the error of HSE06's gap. In our tests on 80 compounds of Cu or Ag, HSE06 missed the measured gap by 0.35 eV on average, and was usually too narrow.", "The remaining notes are on the crystal's structure and ground state.", "The gap in r²SCAN is typically 20 to 30% too narrow, by our tests.", "With spin–orbit coupling a gap in r²SCAN is usually too narrow, so it needn't be nearer the real one than the gap without.", "r²SCAN can choose the wrong magnetic order, or give one to a crystal that really has none."], "structure": {"origin_choice": 2, "cell": {"a": 4.021, "c": 9.378}, "sites": [["Gd", "2c", 0.25, 0.25, 0.3818], ["Cu", "2a", 0.75, 0.25, 0], ["O", "2b", 0.75, 0.25, 0.5], ["Te", "2c", 0.25, 0.25, 0.8167]], "relaxed_in": "r²SCAN", "starting_structure": "a calculated one from the Open Quantum Materials Database"}, "values": {"refractive_index_at_long_wavelengths": 2.73, "electronic_permittivity": 7.45, "refractive_index_at_589_nm": 2.95, "refractive_index_at_589_nm_by_polarisation": {"across c": 2.96, "along c": 2.91}, "birefringence_at_long_wavelengths": 0.028, "birefringence_at_589_nm": 0.048, "abbe_number": null, "onset_of_direct_absorption_at_1_per_μm_eV": 2.61, "onset_above_band_gap_eV": 0.49, "onset_of_direct_absorption_at_10_per_μm_eV": 3.45, "direct_absorption_at_589_nm_per_μm": 0, "efficiency_of_an_ideal_solar_cell_0.5_μm_thick_by_direct_absorption_percent": 8.1}, "ground_state": {"method": "r²SCAN", "program": "dft", "energy_above_hull_meV_per_atom": 33, "magnetic_order": "antiferromagnetic"}, "notes_on_the_results": {"notes": ["Every transition is moved up by 1.00 eV, which makes the least direct gap 2.58 eV, as in HSE06. The band gap in HSE06 is 2.12 eV, and without phonons nothing is absorbed between the two.", "The transition across r²SCAN's least direct gap, at Γ, is weak: its Kane energy 2|p|²/m is 0.36 eV, as a mean over polarisations (0.55 across c and 0.00 along c). That is summed over the 2 transitions within about 0.03 eV of the lowest. The first transition at that point whose mean Kane energy is 1 eV or more lies 0.54 eV higher.", "Some polarisation reaches 1 per μm at 2.60 eV, and at 2.82 eV all of them do, a spread of 0.23 eV. By axis, it is first reached at 2.60 eV across c and 2.82 eV along c.", "Up to 10 eV, the mean ε₂, smoothed by 0.1 eV, has peaks of 9.0 at 4.0 eV, 13 at 5.0 eV and 9.7 at 7.4 eV.", "The mean index rises by 0.2539 from 656 to 486 nm, for an Abbe number of 7.7, which doesn't count, since the crystal absorbs at or near those wavelengths.", "Sunlight (AM1.5G) offers 12.1 mA/cm² above the band gap of 2.12 eV, of which a film 500 nm thick on a mirror, with no reflection at its front, absorbs 4.9 by direct transitions. With only the radiative loss of a perfect absorber with that gap, a film's efficiency would be 8.1%. With so indirect a gap a real film also absorbs with a phonon's help, as silicon does, and could be far more efficient."]}, "run_times": {"this_property": ["HSE06 single point with band energies (8 atoms, 75 k-points, bands at 6 k-points, spin-polarised): 19 s on 16 vCPUs (AMD EPYC).", "r²SCAN single point with independent-particle optics (8 atoms, 256 k-points, 128-point k-mesh for the optics, 114 bands, k·p interpolation between the k-points, spin-polarised): 1.8 min on 4 vCPUs (Intel Xeon).", "r²SCAN single point with independent-particle optics (8 atoms, 256 k-points, 1 k-point for the optics, 38 empty bands, spin-polarised): 92 s on 4 vCPUs (AMD EPYC).", "Together these used 18 vCPU-minutes."]}}